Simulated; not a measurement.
{"formula": "NaTaTeO6", "space_group": "P-31c", "property": "band gap", "method": {"name": "HSE06, without phonons or spin–orbit coupling, but for the values that name the coupling", "program": "dft"}, "notes": ["HSE06's band edges were sought on its k-mesh, at points where the ground state's bands lie at or near their edges, and where its own levels pointed to a narrower gap. So a place that symmetry doesn't fix is usually taken from those bands, and is only rough.", "The change that spin–orbit coupling makes to the gap is from HSE06 made self-consistent with it.", "Coordinates of k are in the reciprocal axes of the conventional cell."], "values": {"band_gap_eV": 4.22, "gap_type": "indirect", "valence_top_at": "near k = (0.42, 0, 0)", "conduction_bottom_at": "Γ", "least_direct_gap_eV": 4.36, "least_direct_gap_at": "Γ", "band_gap_with_spin_orbit_eV": 4.22, "least_direct_gap_with_spin_orbit_eV": 4.32}, "structure": {"cell": {"a": 5.265, "c": 10.133}, "sites": [["Na", "2b", 0, 0, 0], ["Ta", "2c", "1/3", "2/3", 0.25], ["Te", "2d", "2/3", "1/3", 0.25], ["O", "12i", 0.0093, 0.3847, 0.6442]], "relaxed_in": "r²SCAN", "starting_structure": "a calculated one from the Alexandria database"}, "ground_state": {"method": "r²SCAN", "program": "dft", "energy_above_hull_meV_per_atom": 34, "band_gap_eV": 3.11, "band_gap_with_spin_orbit_eV": 3.11, "magnetic_order": "none"}, "notes_on_the_results": {"notes": ["The remaining notes are on the crystal's structure and ground state.", "The crystal lies 34 meV per atom above another structure of this formula, one from our own calculations in space group P2_1."], "on_the_method": {"known_error": "In our tests on 35 oxides of early transition metals to which it gave over 4 eV, HSE06's gap was always wider than the measured one, mostly an edge of absorption, by 1.0 eV on average."}}, "run_times": {"this_property": ["HSE06 single point with band energies (18 atoms, 32 k-points, bands at 1 k-point): 16 s on 16 vCPUs (AMD EPYC).", "HSE06+SOC single point with band energies (18 atoms, 32 k-points, bands at 1 k-point): 2.5 min on 32 vCPUs (Intel Xeon).", "Together these used 84 vCPU-minutes."]}}